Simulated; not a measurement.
{"material": "amorphous Si₅₆Ca₄₄ oxynitride with 18% N", "nominal_atomic_percent": {"Ca": 18.1, "N": 10.6, "O": 48.27, "Si": 23.03}, "how_its_cells_were_made": "The learned potential PET-MAD-S 1.6 cooled 6 melts of about 97 atoms (starting temperature 3700 to 4200 K) at 82 to 92 K/ps, with its pressure corrected to DFT's, to 45% of their starting temperature, and then to 300 K in a few ps. VASP, in r²SCAN+rVV10 without spin, then relaxed each glass's atoms and volume at 0 K. Springs kept the hot anions from pairing. So fast a quench leaves more disorder than a real glass has, and the composition may really crystallise or unmix.", "cell": "Number 3 of 6. One cell's values scatter about the glass's.", "atoms_in_the_cell": {"Ca": 17, "N": 10, "O": 46, "Si": 22}, "structure": {"method": "A learned potential's quench, last relaxed in r²SCAN+rVV10 by our DFT code.", "cubic_cell_side_angstrom": 10.794, "positions_angstrom": {"Ca": [[1.75, 0.52, 1.38], [3.9, 0.51, 8.57], [5.71, 6.23, 1.1], [7.25, 2.98, 10.53], [0.19, 3.47, 2.7], [3.7, 8.72, 3.14], [10.61, 0.85, 8.15], [8.12, 5.75, 8.01], [2.67, 6.44, 5.67], [2.24, 5.43, 0.39], [6.23, 6.61, 4.62], [8.96, 6.22, 2.01], [2.08, 3.0, 5.86], [5.61, 0.14, 0.9], [7.81, 9.89, 6.53], [1.18, 10.02, 4.99], [0.48, 8.52, 0.62]], "N": [[4.23, 4.49, 4.88], [0.68, 4.95, 6.46], [0.85, 3.38, 0.3], [4.81, 9.44, 9.97], [10.33, 5.83, 3.98], [9.92, 10.26, 10.21], [7.64, 9.16, 8.93], [1.6, 3.1, 8.32], [3.74, 7.26, 7.7], [4.04, 1.68, 1.83]], "O": [[9.04, 7.81, 0.31], [5.59, 9.19, 7.42], [6.98, 3.93, 8.5], [2.1, 1.06, 9.95], [7.11, 7.39, 2.47], [7.27, 8.76, 4.67], [5.97, 7.04, 9.23], [5.32, 2.12, 9.35], [9.63, 6.99, 6.47], [10.16, 4.54, 8.98], [2.8, 9.37, 1.06], [2.07, 5.38, 3.71], [1.26, 7.75, 7.18], [5.71, 9.58, 2.6], [1.65, 5.84, 8.92], [7.6, 0.89, 0.36], [4.36, 1.84, 4.67], [5.66, 3.91, 0.91], [8.34, 9.8, 2.43], [9.87, 1.1, 1.68], [7.64, 4.85, 3.48], [10.05, 7.92, 8.84], [9.28, 2.78, 4.4], [0.27, 9.77, 2.49], [3.34, 3.39, 10.52], [3.45, 4.31, 2.02], [3.81, 7.04, 0.28], [2.15, 8.37, 9.64], [10.26, 9.61, 6.75], [1.97, 2.39, 3.53], [8.74, 1.19, 6.61], [8.71, 4.75, 5.92], [9.08, 4.3, 0.64], [9.53, 2.13, 9.97], [0.77, 6.59, 1.76], [1.57, 7.83, 4.14], [4.28, 8.1, 5.28], [6.72, 3.07, 5.16], [4.56, 4.8, 8.57], [6.16, 6.17, 6.84], [0.44, 1.47, 5.91], [4.47, 6.44, 3.05], [3.09, 9.95, 6.88], [9.7, 0.25, 4.27], [2.83, 10.77, 3.59], [4.85, 2.81, 6.94]], "Si": [[0.92, 6.56, 3.38], [5.11, 6.24, 8.05], [5.1, 3.13, 5.34], [1.96, 2.69, 9.93], [4.15, 8.75, 6.73], [8.99, 8.83, 9.85], [9.18, 0.77, 0.15], [9.71, 10.58, 2.72], [3.68, 5.09, 3.42], [10.14, 3.65, 10.42], [7.1, 8.91, 3.07], [0.81, 4.57, 8.1], [2.21, 7.3, 8.43], [10.46, 8.13, 7.3], [9.7, 1.48, 5.37], [10.13, 5.6, 5.63], [5.46, 3.4, 8.36], [3.53, 8.57, 10.66], [3.36, 1.49, 3.4], [4.24, 3.18, 1.1], [6.05, 8.74, 9.01], [8.03, 3.88, 4.66]]}}, "density": {"method": "The volume that VASP's r²SCAN+rVV10 gave after the learned potential's quench.", "known_error": "It was 4% from the measured density (root mean square) in 45 oxide glasses and dense films.", "g_per_cm3": 2.87}, "thermal_conductivity": {"method": "Calculated by the harmonic theory of Allen and Feldman, in r²SCAN+rVV10 without spin, by our plane-wave PAW DFT code. That relaxed the cell's atoms again at its volume, to 0.003 eV/Å, and found its force constants by perturbation theory, at 500 eV and Γ. They were interpolated to 4×4×4 wavevectors, with the long-ranged forces of the Born charges. A mode's diffusivity sums its couplings to the others by the heat flux, and we gave that sum's delta function a Gaussian's standard deviation of 1.4 meV, which is four spacings of the lower half of the modes. The modes have Bose–Einstein statistics, and the structure is frozen at every temperature. Anharmonicity, the long free paths of sound waves, any electrons' heat and a film's interfaces are left out.", "known_error": "It usually reads low, and it failed its check on films. For about 55 bulk oxide glasses at room temperature, it gave a median 0.8 of the measured value, and 0.65 to 1.1 for eight in ten. About a quarter of those were measured as diffusivities, which we multiplied by our own heat capacities. For 19 oxide and nitride films the median was 0.8 too, but that range was 0.5 to 1.6, and it predicted the changes between one laboratory's films no better than assuming none. In–Zn and In–Ga–Zn oxides read 0.45 to 0.75, and no oxide of Hf or Zr could be checked. Other temperatures are nearly unchecked, and the cold values can be much lower still, as Si₃N₄'s was at 100 K.", "at_300_k_w_per_m_k": 0.892, "along_x_y_and_z_at_300_k_w_per_m_k": [0.948, 0.827, 0.901], "by_temperature_w_per_m_k": {"100 K": 0.468, "150 K": 0.642, "200 K": 0.756, "250 K": 0.835, "300 K": 0.892, "400 K": 0.967, "500 K": 1.01, "600 K": 1.04}}, "dielectric_response": {"method": "Perturbation theory in r²SCAN+rVV10 by our DFT code, on a shifted 2×2×2 mesh, with the ions' part from the harmonic modes at Γ. One soft mode can dominate that part in a cell.", "known_error": "These weren't themselves checked against measurements. In 356 oxide cells both constants were a median 2% above those of a method in VASP, whose static constant erred by about 25% against measured oxides. That one was 1.6 to 1.8 times too high for five of nine films with much La or Zr, and only 0.4 to 0.6 of the four highest measured constants, those of Nb₂O₅, SrTa₂O₆, LaLuO₃ and a bismuth borate.", "electronic_dielectric_constant": 2.92, "static_dielectric_constant": 9.17, "mean_born_charges_e": {"Ca": 2.37, "N": -2.17, "O": -1.87, "Si": 3.06}}, "run_times": ["r²SCAN+rVV10 relaxation, perturbation theory with a field and Allen–Feldman sums in our DFT code (95 atoms): 447 s on 16 vCPUs (AMD EPYC)."]}